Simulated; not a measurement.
{"formula": "Cs2PO3F", "space_group": "Pnma", "property": "refractive index and optical absorption", "method": {"name": "r²SCAN by independent particles, moved to HSE06's gap, without excitons, local fields, phonons or spin–orbit coupling", "program": "dft", "known_error": "In our tests on 54 crystals with direct gaps over 1.2 eV, it missed the refractive index measured below the gap by 3% on average, while Abbe numbers were about a quarter too high, and absorption near the edge was often only half the measured."}, "notes": ["The onsets share the error of HSE06's gap. In our tests on 19 crystals other than halides to which it gave over 6 eV, HSE06 missed the measured gap, mostly an edge of absorption, by 0.65 eV on average, and was usually too narrow.", "The remaining notes are on the crystal's structure and ground state.", "The gap in r²SCAN is typically 20 to 30% too narrow, by our tests."], "values": {"refractive_index_at_long_wavelengths": 1.56, "electronic_permittivity": 2.44, "refractive_index_at_589_nm": 1.58, "refractive_index_at_589_nm_by_polarisation": {"along a": 1.56, "along b": 1.58, "along c": 1.58}, "birefringence_at_long_wavelengths": 0.021, "birefringence_at_589_nm": 0.022, "abbe_number": 72, "onset_of_direct_absorption_at_1_per_μm_eV": 7.59, "onset_above_band_gap_eV": 1.32, "onset_of_direct_absorption_at_10_per_μm_eV": 8.33, "direct_absorption_at_589_nm_per_μm": 0, "efficiency_of_an_ideal_solar_cell_0.5_μm_thick_by_direct_absorption_percent": 0.0}, "structure": {"cell": {"a": 8.353, "b": 6.374, "c": 11.019}, "sites": [["Cs", "4c", 0.0023, 0.25, 0.213], ["Cs", "4c", 0.3281, 0.25, 0.9167], ["P", "4c", 0.2523, 0.25, 0.5835], ["O", "4c", 0.2021, 0.25, 0.4516], ["O", "8d", 0.2156, 0.0499, 0.6514], ["F", "4c", 0.4498, 0.25, 0.5767]], "relaxed_in": "r²SCAN", "starting_structure": "a measured one from the Crystallography Open Database"}, "ground_state": {"method": "r²SCAN", "program": "dft", "energy_above_hull_meV_per_atom": 0, "magnetic_order": "none"}, "notes_on_the_results": {"notes": ["Every transition is moved up by 0.99 eV, which makes the least direct gap 6.28 eV, as in HSE06. That is also its band gap.", "The transition across r²SCAN's least direct gap, at Γ, is forbidden or nearly so: its Kane energy 2|p|²/m is under 0.01 eV. The first transition at that point whose mean Kane energy is 1 eV or more lies 1.64 eV higher.", "Direct absorption that is under 1 per μm, but can still matter in a thick piece, begins at the least direct gap of 6.28 eV.", "Some polarisation reaches 1 per μm at 7.45 eV, and at 7.79 eV all of them do, a spread of 0.35 eV. By axis, it is first reached at 7.79 eV along a, 7.45 eV along b and 7.60 eV along c.", "Up to 13 eV, the mean ε₂, smoothed, has a peak of 2.2 at 9.9 eV."]}, "run_times": {"this_property": ["HSE06 single point with band energies (28 atoms, 12 k-points, bands at 6 k-points): 33 s on 16 vCPUs (AMD EPYC).", "r²SCAN single point with independent-particle optics, 2 runs (28 atoms, 36 k-points): 42 s (1 k-point for the optics, 65 empty bands) and 9.4 min (111 empty bands) on 4 vCPUs (AMD EPYC).", "Together these used 49 vCPU-minutes."]}}